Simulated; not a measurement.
{"formula": "AgTa2F12", "space_group": "P-1", "property": "band gap and magnetic moments under pressure", "method": {"name": "r²SCAN+rVV10, from cells of slightly less and more volume with the shape and atoms relaxed, at 0 K", "program": "dft", "known_error": "In our tests of r²SCAN on nine mostly stiff crystals without moments, the gap's dE/d ln V was on average 1.0 eV from the measured one and its dE/dP 7 meV per GPa, though a soft crystal's error per GPa can be many times that, and those tests say nothing of a magnet's slopes."}, "notes": ["Its molecules, chains or layers are only weakly bound to one another, so the modulus, and any slope per GPa, is rough.", "The slopes leave out spin–orbit coupling, which can change them.", "The remaining notes are on the crystal's structure and ground state.", "Without a U, the gap in r²SCAN+rVV10 of a compound with moments on an open d shell can be several times too narrow.", "r²SCAN+rVV10 can choose the wrong magnetic order, or give one to a crystal that really has none."], "caution": "The crystal's structure or ground state is in some doubt; see the notes after the results.", "structure": {"cell": {"a": 4.975, "b": 5.417, "c": 8.782, "alpha": 76.56, "beta": 88.6, "gamma": 65.64}, "sites": [["Ag", "1a", 0, 0, 0], ["Ta", "2i", 0.2335, 0.5262, 0.7218], ["F", "2i", 0.1669, 0.2461, 0.2743], ["F", "2i", 0.1995, 0.2797, 0.9253], ["F", "2i", 0.1799, 0.2804, 0.6237], ["F", "2i", 0.2893, 0.7417, 0.8663], ["F", "2i", 0.2972, 0.7504, 0.545], ["F", "2i", 0.3525, 0.6907, 0.2242]], "relaxed_in": "r²SCAN+rVV10", "starting_structure": "a measured one from the Crystallography Open Database"}, "values": {"gap_slope_with_pressure_meV_per_GPa": -52.1, "gap_slope_with_log_volume_eV": 1.09, "least_direct_gap_slope_with_log_volume_eV": 1.04, "log_moment_slope_with_log_volume": 0.03, "hydrostatic_bulk_modulus_GPa": 20.9}, "ground_state": {"method": "r²SCAN+rVV10", "program": "dft", "energy_above_hull_meV_per_atom": 0, "band_gap_eV": 1.27, "band_gap_with_spin_orbit_eV": 1.26, "magnetic_order": "ferromagnetic", "kind_of_order_is_decided_in_this_method": false}, "notes_on_the_results": {"notes": ["With 2% less and more volume (steps of 0.02 in ln V), and the shape and atoms relaxed, in the same magnetic order, the pressure changes by +0.45 and −0.38 GPa, which is a bulk modulus of 20.9 GPa. Each 1% of volume changes a by 0.47%, b by 0.31% and c by 0.28%, and the angles too.", "The r²SCAN+rVV10 gap changes by −21 meV when squeezed and by +22 meV when stretched, so dE/d ln V is 1.09 eV and dE/dP is −52.1 meV per GPa.", "The least direct gap changes by −21 meV when squeezed and by +20 meV when stretched, so its dE/d ln V is 1.04 eV and its dE/dP is −50.0 meV per GPa.", "The integral of the spin density's size, which is 0.07 μB per atom, changes by −0.07% when squeezed and by +0.05% when stretched, so d ln m/d ln V is 0.03. The net moment doesn't change.", "The remaining notes are on the crystal's structure and ground state.", "Its volume ends 6% smaller than in the measured structure from which it began. The calculation leaves out thermal and zero-point expansion.", "The magnetic order is undecided, since the lowest states are too close to rank with confidence."]}, "run_times": {"this_property": ["r²SCAN+rVV10 relaxation in a fixed cell, 11 runs (15 atoms, 216 k-points, spin-polarised): from 22 s (1 step) to 56 s (6 steps) on 16 vCPUs (AMD EPYC), summing to 7.8 min.", "r²SCAN+rVV10 single point with band energies, 3 runs (15 atoms, 216 k-points, bands at 97 k-points, spin-polarised): 20 to 21 s each on 16 vCPUs (AMD EPYC), summing to 62 s.", "Together these used 2.4 vCPU-hours."]}}